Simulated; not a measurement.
{"material": "amorphous Sb₂₄Te₄₄Se₃₂", "nominal_atomic_percent": {"Sb": 24.0, "Se": 32.0, "Te": 44.0}, "how_its_cells_were_made": "A learned potential (a NEP) cooled 6 melts of about 100 atoms (starting temperature 1200 K) at 0.7 to 2.1 K/ps, under 0.3 GPa, and another, PET-MAD, annealed them. VASP, in r²SCAN+rVV10 without spin, then relaxed each glass's atoms and volume at 0 K. The melts were cooled under a load, which was chosen to bring six trial glasses near their measured densities. So fast a quench leaves more disorder than a real glass has, and the composition may really crystallise or unmix.", "cells": 6, "density": {"method": "The volume that VASP's r²SCAN+rVV10 gave after the learned potential's quench.", "known_error": "It was about 4% under the measured density in 32 chalcogenide glasses and films.", "g_per_cm3": 5.52}, "thermal_conductivity": {"method": "Calculated by the harmonic theory of Allen and Feldman, in r²SCAN+rVV10 without spin, by our plane-wave PAW DFT code. That relaxed each cell's atoms again at its volume, to 0.003 eV/Å, and found its force constants by perturbation theory, at 300 eV and Γ. They were interpolated to 4×4×4 wavevectors, with the long-ranged forces of the Born charges. Those forces are left out in cells 1, 2, 4 and 5, where the filled and empty levels at that k-point, which may be a defect's, lie within 0.5 eV, and the levels there are smeared by 0.05 eV. A mode's diffusivity sums its couplings to the others by the heat flux, and we gave that sum's delta function a Gaussian's standard deviation of 0.28 to 0.29 meV, which is four spacings of the lower half of the modes. The modes have Bose–Einstein statistics, and the structure is frozen at every temperature. Anharmonicity, the long free paths of sound waves, any electrons' heat and a film's interfaces are left out.", "known_error": "It usually reads low, and it failed its check on changes. For about 35 chalcogenide glasses and films at room temperature, it gave a median of about 0.75 of the measured value, and 0.6 to 1.15 for eight in ten. Most bulk selenides read about 0.7, as did Ge₂Sb₂Te₅, the best-measured film, while one laboratory's films and two Te-rich glasses mostly read high. It followed the changes among bulk Ge–Ga–Se glasses, but among like tellurides it did worse than assuming none. Other temperatures are unchecked, and many such glasses soften or crystallise below 600 K.", "numerical_tests": "In tests on about ten chalcogenide cells, another k-point moved the value at 300 K by up to 4%, and the recommended 500 eV by about 1% at most. Leaving out the Born charges' forces lowered it by 2 to 6%. VASP's force constants, with our own sum, gave 7% more in one cell. Twice the atoms moved GeSe₂'s by −1 ± 3%.", "cautions": ["Some of these results are doubtful; see the notes after them."], "at_300_k_w_per_m_k": 0.153, "its_standard_error_over_the_cells": 0.002, "by_cell_at_300_k_w_per_m_k": {"1": 0.159, "2": 0.153, "3": 0.158, "4": 0.152, "5": 0.146, "6": 0.149}, "thermal_diffusivity_at_300_k_mm2_per_s": 0.126, "by_temperature_w_per_m_k": {"100 K": 0.142, "150 K": 0.148, "200 K": 0.151, "250 K": 0.152, "300 K": 0.153, "400 K": 0.153, "500 K": 0.154, "600 K": 0.154}, "notes_on_the_results": {"cautions": ["In cells 1, 4 and 6, some interpolated modes away from Γ are imaginary, and are left out.", "In cell 1, halving or doubling the Gaussian changes the value at 300 K by 11%.", "In cell 1, halving or doubling the Gaussian changes the value at 100 K by 12%."]}}, "minimum_thermal_conductivity": {"method": "Cahill and Pohl's formula, for comparison, with the speeds of sound from Voigt's averages of VASP's r²SCAN+rVV10 elastic constants. For those a learned potential proposed how the ions follow a strain.", "known_error": "It reads high. For about 35 chalcogenides, the value at 300 K was a median 1.3 times the measured one, and 1.1 to 2.1 for eight in ten. Such cells' Young's moduli average about 14% under the measured ones, so the speeds are probably a little low.", "longitudinal_and_transverse_speeds_km_per_s": [2.19, 1.18], "at_300_k_w_per_m_k": 0.24, "at_high_temperature_w_per_m_k": 0.24}, "thermodynamics": {"method": "Our harmonic sums over the same r²SCAN+rVV10 modes of our DFT code, at constant volume.", "known_error": "They weren't checked against measurements. They leave out anharmonicity, expansion, the glass transition and the configurational entropy.", "heat_capacity_j_per_g_k": {"100 K": 0.184, "150 K": 0.204, "200 K": 0.213, "250 K": 0.217, "300 K": 0.22, "400 K": 0.222, "500 K": 0.223, "600 K": 0.224}, "vibrational_entropy_at_300_k_j_per_k_and_mole_of_atoms": 48.7, "zero_point_energy_mev_per_atom": 18.8}, "vibrations": {"method": "Our sums over the same harmonic r²SCAN+rVV10 modes and Allen–Feldman diffusivities of our DFT code, with the cells pooled. A participation ratio is 1 where all atoms share a mode's energy equally.", "known_error": "They weren't checked against measurements. In four cells of various glasses, VASP's wavenumbers agreed within about 5 cm⁻¹ (root mean square). So small a cell describes the lowest band poorly, and overstates a localised mode's participation ratio.", "columns": ["per cent of the modes", "their mean diffusivity in mm²/s", "per cent of the conductivity at 300 K", "their mean participation ratio at Γ", "per cent of the infrared intensity at Γ, by the Born charges of cells 3 and 6"], "by_wavenumber_per_cm": {"0 to 20": [3.8, 0.487, 15.2, 0.43, 1.3], "20 to 40": [12.2, 0.261, 26.0, 0.48, 4.9], "40 to 60": [15.2, 0.183, 22.5, 0.49, 8.5], "60 to 80": [14.6, 0.129, 15.2, 0.43, 9.0], "80 to 100": [11.5, 0.093, 8.6, 0.35, 10.1], "100 to 120": [7.1, 0.062, 3.5, 0.22, 12.3], "120 to 140": [6.0, 0.041, 2.0, 0.15, 12.3], "140 to 160": [7.7, 0.046, 2.8, 0.18, 15.1], "160 to 180": [8.2, 0.034, 2.2, 0.16, 9.8], "180 to 200": [6.4, 0.028, 1.4, 0.12, 8.7], "200 to 220": [5.8, 0.017, 0.7, 0.09, 6.3], "220 to 240": [1.5, 0.006, 0.1, 0.04, 1.7]}}, "notes_on_the_results": {"remarks": ["1 of the 6 melts showed Bragg peaks at first, and ended amorphous only when cooled again, faster."]}, "run_times": ["r²SCAN+rVV10 relaxation, perturbation theory and Allen–Feldman sums in our DFT code, 4 runs (100 atoms): 2,934 to 3,030 s each on 16 vCPUs (AMD EPYC).", "r²SCAN+rVV10 relaxation, perturbation theory with a field and Allen–Feldman sums in our DFT code, 2 runs (100 atoms): 3,380 to 4,668 s each on 16 vCPUs (AMD EPYC)."]}